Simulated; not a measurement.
{"formula": "Mg3N2", "space_group": "Ia-3", "property": "point defect", "of": {"defect": "interstitial Mg"}, "method": {"name": "HSE06 supercell at one k-point, with the atoms held where r²SCAN left them after a search in PBEsol, and corrected for its size", "program": "VASP 6.6.1, with our DFT code for the band gap and the permittivities, and pydefect 0.10.1 for the correction", "known_error": "This sort of defect wasn't checked systematically, but donors' levels deeper than 0.1 eV were 0.3 eV from measured ones on average, and anion vacancies' 0.5 eV."}, "notes": ["Charges from +2 to 0 were calculated, in a supercell of 80 atoms whose images lie 9.9 Å apart. There, at one mean-value k-point, away from Γ, VASP relaxed seven defect structures with PBEsol, and then, with r²SCAN, the best at each charge that the defect held. A relaxation stops, often at its first step in the second functional, once it is predicted to gain under 4 meV more in the first or 8 meV in the second, and that gain is counted. One that runs out of steps may have up to 50 meV left. The size correction (after Kumagai and Oba) uses a static permittivity of 9.7.", "Only its likeliest places were calculated, so a lower one may have been missed. Only the nearest neighbours are listed, so longer bonds may be left out.", "The remaining notes are on the crystal's structure and ground state.", "The gap in r²SCAN is typically 20 to 30% too narrow, by our tests."], "caution": "Some of these results are doubtful; see the notes after them.", "structure": {"cell": {"a": 9.932}, "sites": [["Mg", "48e", 0.0978, 0.139, 0.6323], ["N", "8a", 0, 0, 0], ["N", "24d", 0.2808, 0, 0.25]], "relaxed_in": "r²SCAN", "starting_structure": "a calculated one from the Materials Project"}, "values": {"host_band_gap_eV": 2.75, "stable_charges": [2, 1, 0], "further_charges_may_be_stable": true, "transition_levels": [{"charges": "+2/+1", "above_valence_band_eV": 2.62, "below_conduction_band_eV": 0.13, "kind": "shallow donor"}, {"charges": "+1/0", "above_valence_band_eV": 2.72, "below_conduction_band_eV": 0.03, "kind": "shallow donor"}]}, "ground_state": {"method": "r²SCAN", "program": "our DFT code", "energy_above_hull_meV_per_atom": 0, "magnetic_order": "none"}, "notes_on_the_results": {"notes": ["VASP then ran HSE06 on two of the defect's structures and on the perfect cell, with the atoms held. Those are the states that were stable in r²SCAN or might become so, and the hybrid hasn't tested any other charge. The valence-band top is the perfect cell's highest level, moved by r²SCAN's step from its k-point to the true top, and the gap of 2.8 eV is HSE06's by our DFT code.", "As the Fermi level rises through the gap, the defect's charge goes from +2 to +1, then 0. (+2/+1) is shallow: no deeper state of its electron was found, and a hydrogen-like model with a calculated band mass of 0.22 free-electron masses binds it by roughly 0.13 eV. (+1/0) is shallow: no deeper state of its electron was found, and a hydrogen-like model with a calculated band mass of 0.22 free-electron masses binds it by roughly 0.032 eV. No negative state was found to be stable in the gap.", "Counting from the valence-band top, the study from r²SCAN's energies, in the same gap, has (+2/+1) shallow, about 0.13 eV from the conduction-band bottom by a hydrogen-like model; (+1/0) shallow, about 0.032 eV from the conduction-band bottom by a hydrogen-like model.", "At a charge of +2, it has 4 N at 2.09 to 2.16 Å and 6 Mg at 2.50 to 2.54 Å.", "In HSE06 some of the charge is in a band at a charge of +1, so that state is left out.", "No run was made at a negative charge, since the search stops where PBEsol shows no level of the defect's own for more electrons, so such a state isn't ruled out.", "These further numbers aren't settled. A state at a charge of +1 isn't counted, since some of the charge is in a band. If it is counted, then by HSE06's own states, at +2 and +1, (+2/+1) lies 0.15 eV inside the conduction band. The energy of so spread an electron depends on the cell. At its one k-point, the perfect crystal's lowest empty level lies 0.90 eV above the conduction-band bottom, and the electron gains up to 0.13 eV by exchange with itself.", "A shallow level's depth isn't the hybrid's own, since the model takes its mass and permittivity from the study in r²SCAN. HSE06 often makes so wide a gap too narrow, by a few tenths of an eV or, in the widest, by over 2 eV, so levels may lie further from one edge or both than is given, and one just inside the true gap may be missed."]}, "run_times": {"this_property": ["Our DFT code, r²SCAN single point (40 atoms, 3×3×3 k-mesh): 6 s on 4 vCPUs (Intel Xeon).", "Our DFT code, HSE06 single point with band energies (40 atoms, 3×3×3 k-mesh, bands at 1 k-point): 51 s on 16 vCPUs (AMD EPYC).", "Our DFT code, r²SCAN single point with band energies (40 atoms, 32 k-points, bands at 4 k-points): 11 s on 4 vCPUs (Intel Xeon).", "Our DFT code, r²SCAN DFPT Γ-point phonons, permittivity and Born charges with their ground state (40 atoms, 32 k-points, 32-point k-mesh for the density and further k-points of its own for the field's response): 98 s on 16 vCPUs (AMD EPYC).", "pydefect, finite-size charge corrections, 7 runs: 2 s each on 4 vCPUs, summing to 14 s.", "Its runs, timed or not, include those on the perfect crystal, and the semilocal search for the defect's structures."]}}